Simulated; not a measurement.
{"formula": "CuMgVO4", "space_group": "Cmcm", "property": "point defect", "of": {"defect": "interstitial H"}, "method": {"name": "HSE06 supercell at one k-point, with the atoms held where r²SCAN left them after a search in PBEsol, and corrected for its size", "program": "VASP 6.6.1, with our DFT code for the band gap and the permittivities, and pydefect 0.10.1 for the correction"}, "notes": ["Charges from +1 to −1 were calculated, in a supercell of 84 atoms whose images lie 9.6 Å apart. There, at one mean-value k-point, away from Γ, VASP relaxed 13 defect structures with PBEsol, and then, with r²SCAN, the best at each charge that the defect held. A relaxation stops, often at its first step in the second functional, once it is predicted to gain under 4 meV more in the first or 8 meV in the second, and that gain is counted. One that runs out of steps may have up to 50 meV left. The size correction (after Kumagai and Oba) uses a static permittivity of 9.6 to 16.5 by axis.", "Only its likeliest places were calculated, so a lower one may have been missed. Only the nearest neighbours are listed, so longer bonds may be left out.", "In such a compound of V, HSE06's gap may be too wide as well as too narrow, and the levels' depths err with it.", "The remaining notes are on the crystal's structure and ground state.", "r²SCAN binds monovalent Cu in oxides too weakly against divalent Cu and the metal, by about 0.1 eV for each Cu atom in our test against measurement. So it makes Cu₂O unstable against CuO and Cu, though the real one is stable.", "r²SCAN puts Cu's and Ag's filled d levels too high, so such a compound's gap is typically 0.8 to 1.5 eV too narrow, and can close."], "caution": "Some of these results are doubtful; see the notes after them.", "values": {"host_band_gap_eV": 2.64, "stable_charges": [1, 0], "transition_levels": [{"charges": "+1/0", "above_valence_band_eV": 0.86, "below_conduction_band_eV": 1.78}]}, "structure": {"cell": {"a": 5.7, "b": 8.624, "c": 6.246}, "sites": [["Cu", "4c", 0, 0.3362, 0.25], ["Mg", "4a", 0, 0, 0], ["V", "4c", 0, 0.6436, 0.25], ["O", "8f", 0, 0.2412, 0.5299], ["O", "8g", 0.2479, 0.0231, 0.25]], "relaxed_in": "r²SCAN", "starting_structure": "a calculated one from the Materials Project"}, "ground_state": {"method": "r²SCAN", "program": "our DFT code", "energy_above_hull_meV_per_atom": 19, "magnetic_order": "none"}, "notes_on_the_results": {"notes": ["VASP then ran HSE06 on three of the defect's structures and on the perfect cell, with the atoms held. Those are the states that were stable in r²SCAN or might become so, and the hybrid hasn't tested any other charge. The valence-band top is the perfect cell's highest level, moved by r²SCAN's step from its k-point to the true top, and the gap of 2.6 eV is HSE06's by our DFT code.", "As the Fermi level rises through the gap, the defect's charge goes from +1 to 0. (+1/0) lies 0.86 eV above the valence-band top and 1.78 eV below the conduction-band bottom. No negative state was found to be stable in the gap.", "Counting from the valence-band top, the study from r²SCAN's energies, in the same gap, has (+1/0) at 1.42 eV.", "At a charge of +1, it has 1 O at 1.09 Å. At a charge of 0, with one unpaired electron and 89% of the atoms' spin on one V, it has 1 O at 1.02 Å.", "At a charge of 0, HSE06 leaves a force of 0.7 eV/Å, net of any in the perfect cell, on an atom, so that state might gain up to some tenths of an eV by relaxing."], "on_the_method": {"known_error": "This sort of defect wasn't checked systematically, but donors' levels deeper than 0.1 eV were 0.3 eV from measured ones on average, and anion vacancies' 0.5 eV."}}, "run_times": {"this_property": ["Our DFT code, r²SCAN single point (14 atoms, 60 k-points): 9 s on 4 vCPUs (AMD EPYC).", "Our DFT code, HSE06 single point with band energies (14 atoms, 180 k-points, bands at 3 k-points): 1.7 min on 16 vCPUs (AMD EPYC).", "Our DFT code, r²SCAN single point with band energies (14 atoms, 180 k-points, bands at 4 k-points): 14 s on 4 vCPUs (AMD EPYC).", "Our DFT code, r²SCAN DFPT Γ-point phonons, permittivity and Born charges with their ground state (14 atoms, 128 k-points, further k-points of its own for the field's response): 36 s on 16 vCPUs (AMD EPYC).", "pydefect, finite-size charge corrections, 15 runs: 2 to 3 s each on 4 vCPUs (AMD EPYC), summing to 32 s.", "Its runs, timed or not, include those on the perfect crystal, and the semilocal search for the defect's structures."]}}